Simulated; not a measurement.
{"material": "amorphous Sc₀.₇Ga₀.₃O₁.₅ on InGaAs₂", "family": "amorphous insulators on silicon, germanium and other cubic channels", "design": {"channel": "InGaAs2", "host": "Sc", "guest": "Ga", "share": 0.3, "nitrogen": 0}, "what": "one periodic stack of amorphous Sc₀.₇Ga₀.₃O₁.₅ and InGaAs₂(001), with two interfaces", "formula": "Ga42In24Sc42As40O102", "method": "A stack is periodic, with two abrupt interfaces on InGaAs₂(001), and has no native oxide, interlayer, hydrogen or fixed charge. Both of the channel's faces end in Ga and In. The insulator has just enough extra anions to take the electrons of the faces' cut bonds. The channel is an unstrained, ordered cell of eight atoms, and not a random alloy. The insulator was melted and quenched between the faces by the learned potential PET-MAD, with every mass set to 25 u, under restraints that keep the channel whole, its back bonds free of anions, the anions apart and the film unpolarised. Then r²SCAN relaxed it for up to about eight steps at one k-point, with the channel's inner planes held, and lined up the two sides by the potentials at their atoms. The insulator's edges are medians over 6 cells of the glass alone, which PET-MAD quenched and r²SCAN relaxed. They are from PBE0 with 1/ε∞ of exact exchange, in one snapshot of PET-MAD's zero-point and 300 K vibrations. The channel's edges are HSE06's at r²SCAN's lattice, with the valence edge raised as spin–orbit coupling raises r²SCAN's. The code is our DFT code, but for the channel's lattice and spin–orbit shift and the glass's ε∞, which are VASP's.", "check_against_measurements": {"summary": "This method failed its check, against internal photoemission from one group on 12 channels and photoemission from seven groups on silicon. Between channels, a change in the insulator's conduction edge over the channel's valence edge was 0.68 eV off (root mean square), where 0.5 was allowed and predicting no change gives 0.70. A change of insulator was 0.69 eV off for electrons, against 0.64, and 0.87 for holes, against 0.92. Without silica, both were about twice as far off as predicting no change. Against internal photoemission, the conduction edges of insulators other than silica lay 0.5 eV too low on silicon, on average, and 0.5 eV too high on germanium. Barriers for holes were 0.7 eV too high on average, and Al₂O₃'s and HfO₂'s on silicon 0.9 to 2.3 eV too high. Nine of the alloy channels weren't compared, SiGe among them. The channel's gap, which the barrier for electrons subtracts, is unchecked, as are the density, the permittivity and the bonds.", "properties": {}}, "caveats": ["The potential feels no long-range field, and it sets where the ions near the interface end up, and so the interface's dipole. Melting eight pairs again in r²SCAN moved their mean barriers by up to 0.7 eV, and the standard errors leave that out.", "A stack has a gap if r²SCAN gives it over 0.3 eV at its one k-point. The others are averaged in, and the mean is unsound if they are the majority.", "By our own rule, a cell is partly crystallised if its cations' strongest Bragg peak is over half a perfect crystal's. Glassy ones have 0.15 to 0.4 of it, and some lie between.", "The hybrid's gaps of these glasses can miss those of real films by about 2 eV either way. Silica's is 9.9 eV against a measured 8.9 (Afanas'ev and Stesmans, 2000)."], "this_stack": {"electron_barrier_ev": 2.337, "hole_barrier_ev": 2.853, "r2scan_gap_at_one_k_point_ev": 1.368}, "mean_of_all_stacks": {"electron_barrier_ev": 2.447, "hole_barrier_ev": 2.742, "percent_with_a_gap": 100.0}, "partly_crystallised": false, "strongest_bragg_peak_of_the_cations": 0.19, "mean_atom_of_the_channel_faces": {"bonds_to_insulator_anions": 2.125, "bonds_to_insulator_cations": 0.312, "bonds_along_the_face": 0.0, "share_with_under_four_bonds": 0.125}, "largest_force_left_ev_angstrom": 0.061, "quench_ps": 14.1, "structure_from_learned_potential": {"lattice_angstrom": [[11.782, 0.0, 0.0], [0.0, 11.782, 0.0], [0.0, 0.0, 32.213]], "sites_fractional": [["Ga", 0.0237, 0.9905, 0.4535], ["In", 0.2138, 0.2403, 0.4709], ["Ga", 0.0022, 0.549, 0.4492], ["In", 0.2734, 0.6817, 0.4767], ["Ga", 0.4991, 0.025, 0.4534], ["In", 0.7287, 0.2368, 0.4578], ["Ga", 0.4954, 0.4697, 0.4449], ["In", 0.7799, 0.7991, 0.4772], ["As", 0.1146, 0.3842, 0.4152], ["As", 0.3701, 0.1439, 0.4137], ["As", 0.1348, 0.8522, 0.4138], ["As", 0.3891, 0.6214, 0.4125], ["As", 0.6282, 0.3663, 0.4041], ["As", 0.8904, 0.1249, 0.4162], ["As", 0.6196, 0.8776, 0.4186], ["As", 0.8722, 0.6631, 0.4113], ["Ga", 0.002, 0.2537, 0.3679], ["In", 0.2475, 0.9983, 0.3683], ["Ga", 0.0067, 0.7592, 0.3652], ["In", 0.2484, 0.4969, 0.3657], ["Ga", 0.4947, 0.2454, 0.3639], ["In", 0.7514, 1.0, 0.3685], ["Ga", 0.5091, 0.7576, 0.3675], ["In", 0.7612, 0.5133, 0.3654], ["As", 0.1151, 0.125, 0.32], ["As", 0.385, 0.375, 0.32], ["As", 0.1151, 0.625, 0.32], ["As", 0.385, 0.875, 0.32], ["As", 0.6151, 0.125, 0.32], ["As", 0.885, 0.375, 0.32], ["As", 0.6151, 0.625, 0.32], ["As", 0.885, 0.875, 0.32], ["Ga", 0.0, 0.0, 0.2743], ["In", 0.25, 0.25, 0.2743], ["Ga", 0.0, 0.5, 0.2743], ["In", 0.25, 0.75, 0.2743], ["Ga", 0.5, 0.0, 0.2743], ["In", 0.75, 0.25, 0.2743], ["Ga", 0.5, 0.5, 0.2743], ["In", 0.75, 0.75, 0.2743], ["As", 0.1151, 0.375, 0.2286], ["As", 0.385, 0.125, 0.2286], ["As", 0.1151, 0.875, 0.2286], ["As", 0.385, 0.625, 0.2286], ["As", 0.6151, 0.375, 0.2286], ["As", 0.885, 0.125, 0.2286], ["As", 0.6151, 0.875, 0.2286], ["As", 0.885, 0.625, 0.2286], ["Ga", 0.0, 0.25, 0.1829], ["In", 0.25, 0.0, 0.1829], ["Ga", 0.0, 0.75, 0.1829], ["In", 0.25, 0.5, 0.1829], ["Ga", 0.5, 0.25, 0.1829], ["In", 0.75, 0.0, 0.1829], ["Ga", 0.5, 0.75, 0.1829], ["In", 0.75, 0.5, 0.1829], ["As", 0.1151, 0.125, 0.1372], ["As", 0.385, 0.375, 0.1372], ["As", 0.1151, 0.625, 0.1372], ["As", 0.385, 0.875, 0.1372], ["As", 0.6151, 0.125, 0.1372], ["As", 0.885, 0.375, 0.1372], ["As", 0.6151, 0.625, 0.1372], ["As", 0.885, 0.875, 0.1372], ["Ga", 0.9974, 0.0042, 0.0923], ["In", 0.2495, 0.2547, 0.0876], ["Ga", 0.9983, 0.5007, 0.0917], ["In", 0.2518, 0.749, 0.0932], ["Ga", 0.505, 0.0026, 0.0901], ["In", 0.7513, 0.2481, 0.0892], ["Ga", 0.5024, 0.4965, 0.0921], ["In", 0.7503, 0.7525, 0.0881], ["As", 0.1077, 0.3836, 0.04], ["As", 0.3992, 0.1351, 0.0407], ["As", 0.1193, 0.8822, 0.0511], ["As", 0.3934, 0.6284, 0.047], ["As", 0.6214, 0.3852, 0.0452], ["As", 0.8876, 0.1213, 0.0427], ["As", 0.6244, 0.8918, 0.0412], ["As", 0.8987, 0.6299, 0.0438], ["Ga", 0.972, 0.2653, 0.9952], ["In", 0.2749, 0.9812, 0.007], ["Ga", 0.0229, 0.7621, 0.9998], ["In", 0.2146, 0.56, 0.0078], ["Ga", 0.5386, 0.2456, 0.9958], ["In", 0.7504, 0.0227, 0.9879], ["Ga", 0.4951, 0.7703, 0.0022], ["In", 0.778, 0.4923, 0.9998], ["O", 0.2524, 0.8314, 0.5135], ["O", 0.8411, 0.9311, 0.8541], ["O", 0.677, 0.8512, 0.5303], ["O", 0.2609, 0.6836, 0.8864], ["O", 0.0966, 0.9645, 0.5558], ["O", 0.2926, 0.5571, 0.6478], ["Sc", 0.7524, 0.5746, 0.7865], ["Sc", 0.4278, 0.4277, 0.6571], ["Sc", 0.0528, 0.9774, 0.7052], ["O", 0.0356, 0.4684, 0.7369], ["O", 0.9838, 0.3533, 0.8617], ["Ga", 0.5491, 0.439, 0.8448], ["O", 0.0379, 0.6029, 0.6607], ["O", 0.9505, 0.0505, 0.6179], ["O", 0.8978, 0.3599, 0.5712], ["O", 0.0499, 0.2144, 0.9498], ["O", 0.1332, 0.3438, 0.5221], ["Sc", 0.142, 0.4544, 0.6493], ["Ga", 0.205, 0.8198, 0.7626], ["O", 0.2999, 0.9508, 0.5876], ["O", 0.513, 0.3153, 0.9441], ["Sc", 0.2487, 0.1976, 0.6889], ["O", 0.4294, 0.3367, 0.8527], ["O", 0.2741, 0.3383, 0.6577], ["O", 0.7841, 0.2391, 0.6218], ["Sc", 0.6332, 0.6286, 0.9154], ["O", 0.1987, 0.9629, 0.7377], ["Ga", 0.3622, 0.6035, 0.8574], ["O", 0.0655, 0.1298, 0.8668], ["O", 0.639, 0.5147, 0.5606], ["Sc", 0.5944, 0.0982, 0.7885], ["O", 0.7555, 0.4123, 0.7613], ["O", 0.8709, 0.8338, 0.5949], ["O", 0.3019, 0.1019, 0.6446], ["Sc", 0.1448, 0.0516, 0.6167], ["O", 0.5332, 0.9372, 0.5837], ["Sc", 0.8188, 0.8127, 0.7425], ["O", 0.1839, 0.9608, 0.9526], ["O", 0.3002, 0.1856, 0.5283], ["Sc", 0.454, 0.5296, 0.7538], ["Ga", 0.3457, 0.0176, 0.7597], ["Sc", 0.8198, 0.4933, 0.5306], ["Sc", 0.4183, 0.8365, 0.5447], ["O", 0.4819, 0.7007, 0.519], ["O", 0.1037, 0.7275, 0.5831], ["O", 0.5888, 0.3755, 0.6317], ["O", 0.8342, 0.499, 0.8313], ["Sc", 0.6371, 0.0091, 0.6932], ["O", 0.0856, 0.6532, 0.4866], ["Ga", 0.7153, 0.8356, 0.8397], ["Sc", 0.8058, 0.3181, 0.834], ["Sc", 0.7305, 0.0659, 0.8765], ["O", 0.925, 0.2782, 0.7814], ["O", 0.9312, 0.1579, 0.5318], ["Ga", 0.6476, 0.5309, 0.6184], ["Ga", 0.8792, 0.9257, 0.6446], ["O", 0.9415, 0.5845, 0.5622], ["O", 0.1181, 0.9125, 0.6511], ["O", 0.097, 0.5645, 0.8246], ["O", 0.7076, 0.4927, 0.9408], ["Sc", 0.1856, 0.488, 0.7787], ["O", 0.5657, 0.1276, 0.8858], ["O", 0.4725, 0.4073, 0.4939], ["O", 0.7242, 0.947, 0.6421], ["O", 0.5004, 0.5668, 0.8778], ["O", 0.8755, 0.6456, 0.7424], ["O", 0.2569, 0.5685, 0.5256], ["Sc", 0.3722, 0.2508, 0.7975], ["O", 0.6656, 0.8612, 0.7251], ["Sc", 0.9979, 0.9546, 0.8249], ["O", 0.9403, 0.8954, 0.4976], ["O", 0.3175, 0.1701, 0.7443], ["O", 0.2077, 0.3251, 0.798], ["Sc", 0.8858, 0.8299, 0.9082], ["Ga", 0.9716, 0.5212, 0.8557], ["O", 0.153, 0.6963, 0.974], ["Sc", 0.3217, 0.561, 0.5814], ["O", 0.5401, 0.2592, 0.7805], ["O", 0.3373, 0.1388, 0.8975], ["Sc", 0.863, 0.1071, 0.7636], ["O", 0.3707, 0.844, 0.9792], ["O", 0.6911, 0.1356, 0.7359], ["O", 0.3124, 0.7759, 0.6701], ["O", 0.3395, 0.5527, 0.8059], ["O", 0.1242, 0.2081, 0.5902], ["O", 0.0062, 0.3483, 0.6483], ["O", 0.1417, 0.0729, 0.4792], ["O", 0.7475, 0.6409, 0.5064], ["Sc", 0.5454, 0.3726, 0.5454], ["O", 0.7781, 0.9787, 0.928], ["Sc", 0.9501, 0.6753, 0.6111], ["Ga", 0.0216, 0.2701, 0.5531], ["Ga", 0.6252, 0.2276, 0.6238], ["O", 0.669, 0.1804, 0.9743], ["O", 0.1593, 0.6869, 0.7339], ["Ga", 0.8605, 0.3894, 0.6335], ["O", 0.2932, 0.5012, 0.729], ["O", 0.0331, 0.0887, 0.7864], ["O", 0.4, 0.405, 0.5825], ["O", 0.436, 0.9818, 0.5062], ["O", 0.5642, 0.6962, 0.9614], ["O", 0.8219, 0.2184, 0.8934], ["Ga", 0.0127, 0.6202, 0.717], ["Sc", 0.4457, 0.0108, 0.8666], ["O", 0.9272, 0.846, 0.6906], ["O", 0.7527, 0.1477, 0.8164], ["O", 0.7555, 0.0453, 0.5595], ["O", 0.0961, 0.1315, 0.6776], ["Sc", 0.4742, 0.7363, 0.6414], ["O", 0.0538, 0.8757, 0.8829], ["Sc", 0.0875, 0.52, 0.5339], ["O", 0.5152, 0.5746, 0.6427], ["O", 0.7247, 0.3335, 0.5138], ["Ga", 0.4573, 0.241, 0.8983], ["O", 0.6064, 0.9532, 0.8385], ["O", 0.9163, 0.8177, 0.967], ["Sc", 0.0855, 0.8028, 0.5277], ["O", 0.5937, 0.206, 0.5666], ["O", 0.8524, 0.346, 0.9728], ["Sc", 0.2213, 0.8106, 0.6194], ["O", 0.3119, 0.9178, 0.886], ["O", 0.8977, 0.0722, 0.7037], ["Sc", 0.251, 0.0189, 0.5253], ["Sc", 0.1952, 0.0437, 0.9005], ["Ga", 0.6244, 0.68, 0.5401], ["O", 0.1689, 0.4628, 0.5886], ["O", 0.7991, 0.5324, 0.6318], ["Sc", 0.7073, 0.3182, 0.9309], ["Ga", 0.9795, 0.231, 0.9009], ["Sc", 0.0691, 0.2346, 0.8135], ["O", 0.4535, 0.6699, 0.7196], ["O", 0.9493, 0.4666, 0.4933], ["O", 0.5822, 0.5207, 0.797], ["O", 0.7289, 0.7429, 0.7952], ["O", 0.3678, 0.7294, 0.5925], ["O", 0.5001, 0.8945, 0.6701], ["Sc", 0.6426, 0.3113, 0.7324], ["O", 0.6319, 0.7233, 0.5989], ["O", 0.7284, 0.7491, 0.8878], ["Sc", 0.9347, 0.186, 0.6609], ["O", 0.8853, 0.9374, 0.7744], ["O", 0.6681, 0.3635, 0.8684], ["O", 0.8292, 0.3203, 0.6928], ["Sc", 0.9227, 0.9975, 0.5548], ["O", 0.5106, 0.4074, 0.7133], ["Ga", 0.6967, 0.8704, 0.5906], ["Sc", 0.7845, 0.2205, 0.5571], ["Sc", 0.1063, 0.7234, 0.857], ["Sc", 0.5968, 0.0395, 0.5368], ["Sc", 0.2592, 0.8125, 0.9333], ["Sc", 0.4964, 0.8341, 0.7318], ["Sc", 0.2551, 0.3051, 0.5704], ["Ga", 0.2904, 0.6412, 0.6986], ["O", 0.3578, 0.8523, 0.7727], ["O", 0.4031, 0.0837, 0.8127], ["O", 0.5019, 0.0087, 0.7426], ["O", 0.5514, 0.1242, 0.6546], ["O", 0.1028, 0.8238, 0.8053], ["O", 0.619, 0.107, 0.4794], ["Ga", 0.9014, 0.3836, 0.7382], ["O", 0.9707, 0.6561, 0.8854], ["Sc", 0.435, 0.0103, 0.6297]]}, "structure_after_r2scan": {"lattice_angstrom": [[11.782, 0.0, 0.0], [0.0, 11.782, 0.0], [0.0, 0.0, 32.213]], "sites_fractional": [["Ga", 0.0174, 0.9769, 0.4532], ["In", 0.2076, 0.2251, 0.4682], ["Ga", 0.0035, 0.5401, 0.4507], ["In", 0.3075, 0.6552, 0.4853], ["Ga", 0.4941, 0.0152, 0.453], ["In", 0.7245, 0.2263, 0.4568], ["Ga", 0.4955, 0.4616, 0.44], ["In", 0.7668, 0.7795, 0.4798], ["As", 0.1104, 0.3763, 0.4154], ["As", 0.3684, 0.1381, 0.4129], ["As", 0.134, 0.8451, 0.4136], ["As", 0.3876, 0.6178, 0.4121], ["As", 0.6317, 0.3584, 0.4019], ["As", 0.8888, 0.119, 0.4167], ["As", 0.6167, 0.8693, 0.4187], ["As", 0.8726, 0.6575, 0.4133], ["Ga", 0.9988, 0.2497, 0.3676], ["In", 0.2437, 0.9938, 0.3685], ["Ga", 0.0044, 0.7572, 0.3657], ["In", 0.2445, 0.493, 0.3666], ["Ga", 0.4919, 0.242, 0.3637], ["In", 0.7484, 0.996, 0.3691], ["Ga", 0.5071, 0.7552, 0.3673], ["In", 0.7613, 0.5125, 0.366], ["As", 0.1151, 0.125, 0.32], ["As", 0.385, 0.375, 0.32], ["As", 0.1151, 0.625, 0.32], ["As", 0.385, 0.875, 0.32], ["As", 0.6151, 0.125, 0.32], ["As", 0.885, 0.375, 0.32], ["As", 0.6151, 0.625, 0.32], ["As", 0.885, 0.875, 0.32], ["Ga", 0.0, 0.0, 0.2743], ["In", 0.25, 0.25, 0.2743], ["Ga", 0.0, 0.5, 0.2743], ["In", 0.25, 0.75, 0.2743], ["Ga", 0.5, 0.0, 0.2743], ["In", 0.75, 0.25, 0.2743], ["Ga", 0.5, 0.5, 0.2743], ["In", 0.75, 0.75, 0.2743], ["As", 0.1151, 0.375, 0.2286], ["As", 0.385, 0.125, 0.2286], ["As", 0.1151, 0.875, 0.2286], ["As", 0.385, 0.625, 0.2286], ["As", 0.6151, 0.375, 0.2286], ["As", 0.885, 0.125, 0.2286], ["As", 0.6151, 0.875, 0.2286], ["As", 0.885, 0.625, 0.2286], ["Ga", 0.0, 0.25, 0.1829], ["In", 0.25, 0.0, 0.1829], ["Ga", 0.0, 0.75, 0.1829], ["In", 0.25, 0.5, 0.1829], ["Ga", 0.5, 0.25, 0.1829], ["In", 0.75, 0.0, 0.1829], ["Ga", 0.5, 0.75, 0.1829], ["In", 0.75, 0.5, 0.1829], ["As", 0.1151, 0.125, 0.1372], ["As", 0.385, 0.375, 0.1372], ["As", 0.1151, 0.625, 0.1372], ["As", 0.385, 0.875, 0.1372], ["As", 0.6151, 0.125, 0.1372], ["As", 0.885, 0.375, 0.1372], ["As", 0.6151, 0.625, 0.1372], ["As", 0.885, 0.875, 0.1372], ["Ga", 0.9978, 0.0031, 0.0924], ["In", 0.25, 0.2532, 0.0877], ["Ga", 0.9983, 0.4994, 0.0917], ["In", 0.2521, 0.748, 0.0934], ["Ga", 0.5042, 0.0017, 0.0898], ["In", 0.7511, 0.2472, 0.0892], ["Ga", 0.5022, 0.496, 0.0919], ["In", 0.7498, 0.7515, 0.0882], ["As", 0.1056, 0.3786, 0.0403], ["As", 0.3965, 0.1312, 0.0402], ["As", 0.1149, 0.8768, 0.0511], ["As", 0.3892, 0.6242, 0.0467], ["As", 0.6183, 0.3803, 0.0446], ["As", 0.8849, 0.1165, 0.0428], ["As", 0.621, 0.8867, 0.0411], ["As", 0.8953, 0.6254, 0.0438], ["Ga", 0.9707, 0.259, 0.9957], ["In", 0.2699, 0.9758, 0.0073], ["Ga", 0.0175, 0.7569, 0.9997], ["In", 0.2098, 0.5551, 0.0076], ["Ga", 0.5379, 0.2376, 0.9954], ["In", 0.7493, 0.0128, 0.9878], ["Ga", 0.4889, 0.7652, 0.0022], ["In", 0.7765, 0.4842, 0.9995], ["O", 0.2572, 0.8126, 0.5138], ["O", 0.8312, 0.9156, 0.8523], ["O", 0.663, 0.8439, 0.5294], ["O", 0.2526, 0.6719, 0.8881], ["O", 0.0952, 0.9474, 0.554], ["O", 0.2658, 0.5413, 0.6482], ["Sc", 0.7443, 0.5577, 0.7855], ["Sc", 0.3964, 0.4215, 0.6737], ["Sc", 0.0447, 0.9508, 0.7033], ["O", 0.0275, 0.4506, 0.7361], ["O", 0.9786, 0.3356, 0.8613], ["Ga", 0.5437, 0.4268, 0.8462], ["O", 0.0258, 0.5819, 0.6598], ["O", 0.9451, 0.0293, 0.6165], ["O", 0.8901, 0.3379, 0.5702], ["O", 0.0474, 0.205, 0.9504], ["O", 0.1247, 0.3261, 0.5197], ["Sc", 0.1242, 0.4301, 0.6476], ["Ga", 0.1976, 0.8036, 0.7637], ["O", 0.2981, 0.9299, 0.587], ["O", 0.5136, 0.3046, 0.9432], ["Sc", 0.2364, 0.172, 0.6899], ["O", 0.4261, 0.322, 0.8514], ["O", 0.2556, 0.3258, 0.668], ["O", 0.7707, 0.219, 0.6212], ["Sc", 0.6242, 0.6167, 0.9162], ["O", 0.1891, 0.9457, 0.7384], ["Ga", 0.353, 0.5909, 0.8594], ["O", 0.0665, 0.1205, 0.8683], ["O", 0.6178, 0.4843, 0.564], ["Sc", 0.59, 0.0822, 0.787], ["O", 0.7411, 0.4031, 0.7553], ["O", 0.861, 0.8152, 0.5925], ["O", 0.2936, 0.0872, 0.6429], ["Sc", 0.1393, 0.0316, 0.615], ["O", 0.5276, 0.9314, 0.5837], ["Sc", 0.8141, 0.7951, 0.7419], ["O", 0.1769, 0.9537, 0.953], ["O", 0.2991, 0.1683, 0.5236], ["Sc", 0.4528, 0.539, 0.7573], ["Ga", 0.3404, 0.9983, 0.76], ["Sc", 0.8175, 0.4736, 0.5325], ["Sc", 0.4206, 0.8245, 0.5479], ["O", 0.4739, 0.6815, 0.519], ["O", 0.1002, 0.7119, 0.5806], ["O", 0.5755, 0.3414, 0.6513], ["O", 0.8305, 0.4752, 0.8274], ["Sc", 0.6358, 0.9957, 0.6921], ["O", 0.09, 0.6342, 0.4883], ["Ga", 0.7058, 0.819, 0.8391], ["Sc", 0.7998, 0.2974, 0.8349], ["Sc", 0.7241, 0.05, 0.8758], ["O", 0.915, 0.2632, 0.7814], ["O", 0.9252, 0.1401, 0.5304], ["Ga", 0.6207, 0.477, 0.6229], ["Ga", 0.8706, 0.9054, 0.6423], ["O", 0.9398, 0.5591, 0.566], ["O", 0.1151, 0.8898, 0.6493], ["O", 0.0902, 0.5453, 0.8242], ["O", 0.7021, 0.4827, 0.9411], ["Sc", 0.1803, 0.4759, 0.7788], ["O", 0.5622, 0.1141, 0.8844], ["O", 0.4604, 0.3974, 0.4878], ["O", 0.7174, 0.9302, 0.6404], ["O", 0.4904, 0.5516, 0.8798], ["O", 0.862, 0.6262, 0.7407], ["O", 0.259, 0.5462, 0.5307], ["Sc", 0.37, 0.2362, 0.7955], ["O", 0.6657, 0.8566, 0.7266], ["Sc", 0.9918, 0.9339, 0.8248], ["O", 0.937, 0.8791, 0.4964], ["O", 0.3106, 0.1496, 0.7442], ["O", 0.2029, 0.3134, 0.7958], ["Sc", 0.8748, 0.8186, 0.9085], ["Ga", 0.9636, 0.5002, 0.8549], ["O", 0.1472, 0.6918, 0.9737], ["Sc", 0.3278, 0.5321, 0.5866], ["O", 0.5355, 0.2394, 0.7788], ["O", 0.3384, 0.129, 0.899], ["Sc", 0.8586, 0.089, 0.7635], ["O", 0.3665, 0.8414, 0.9787], ["O", 0.6864, 0.1214, 0.735], ["O", 0.3086, 0.7574, 0.6713], ["O", 0.3303, 0.5476, 0.8068], ["O", 0.1224, 0.1866, 0.5874], ["O", 0.9948, 0.322, 0.6449], ["O", 0.1379, 0.0578, 0.4778], ["O", 0.7358, 0.6227, 0.512], ["Sc", 0.5339, 0.3476, 0.5381], ["O", 0.7736, 0.9669, 0.9275], ["Sc", 0.9535, 0.6666, 0.6096], ["Ga", 0.016, 0.2508, 0.5521], ["Ga", 0.6107, 0.2086, 0.6245], ["O", 0.6673, 0.1702, 0.974], ["O", 0.1366, 0.6772, 0.7326], ["Ga", 0.8473, 0.3642, 0.6344], ["O", 0.296, 0.5082, 0.7277], ["O", 0.023, 0.076, 0.7898], ["O", 0.3973, 0.3729, 0.5778], ["O", 0.4332, 0.9655, 0.5053], ["O", 0.5557, 0.6913, 0.9608], ["O", 0.8178, 0.2033, 0.8933], ["Ga", 0.9966, 0.5994, 0.7157], ["Sc", 0.4399, 0.9975, 0.8667], ["O", 0.9194, 0.822, 0.6873], ["O", 0.7477, 0.1297, 0.816], ["O", 0.7517, 0.0298, 0.5581], ["O", 0.0858, 0.1066, 0.6767], ["Sc", 0.4733, 0.7093, 0.6455], ["O", 0.0369, 0.8534, 0.883], ["Sc", 0.087, 0.5032, 0.5353], ["O", 0.4826, 0.5391, 0.6359], ["O", 0.7153, 0.3189, 0.5132], ["Ga", 0.4582, 0.2297, 0.8976], ["O", 0.5972, 0.9364, 0.8383], ["O", 0.9076, 0.8089, 0.9675], ["Sc", 0.0886, 0.7852, 0.5236], ["O", 0.587, 0.193, 0.5672], ["O", 0.8524, 0.3392, 0.9721], ["Sc", 0.2213, 0.7904, 0.6169], ["O", 0.3021, 0.9102, 0.886], ["O", 0.8889, 0.0471, 0.703], ["Sc", 0.2491, 0.0018, 0.523], ["Sc", 0.1948, 0.0418, 0.9023], ["Ga", 0.6092, 0.645, 0.545], ["O", 0.1677, 0.4347, 0.5885], ["O", 0.7717, 0.4972, 0.6321], ["Sc", 0.7057, 0.3078, 0.9315], ["Ga", 0.9754, 0.2168, 0.9018], ["Sc", 0.063, 0.2232, 0.8141], ["O", 0.4894, 0.6568, 0.7147], ["O", 0.9422, 0.4571, 0.4935], ["O", 0.5771, 0.5142, 0.8005], ["O", 0.7246, 0.7279, 0.7946], ["O", 0.3671, 0.7097, 0.5942], ["O", 0.4977, 0.8733, 0.6699], ["Sc", 0.6309, 0.297, 0.7279], ["O", 0.6122, 0.7131, 0.5988], ["O", 0.7194, 0.7343, 0.8873], ["Sc", 0.9256, 0.1619, 0.6604], ["O", 0.8924, 0.9163, 0.7719], ["O", 0.6632, 0.3495, 0.8689], ["O", 0.8273, 0.2943, 0.6931], ["Sc", 0.919, 0.9796, 0.5527], ["O", 0.4903, 0.4003, 0.7245], ["Ga", 0.686, 0.8548, 0.5892], ["Sc", 0.7768, 0.2029, 0.5566], ["Sc", 0.0958, 0.7035, 0.859], ["Sc", 0.5935, 0.0239, 0.5355], ["Sc", 0.252, 0.8059, 0.9342], ["Sc", 0.4981, 0.82, 0.7311], ["Sc", 0.2511, 0.285, 0.5655], ["Ga", 0.2529, 0.6316, 0.6954], ["O", 0.3523, 0.8299, 0.7706], ["O", 0.3949, 0.0681, 0.8126], ["O", 0.4947, 0.9939, 0.742], ["O", 0.5417, 0.1011, 0.6547], ["O", 0.1006, 0.8044, 0.8072], ["O", 0.6104, 0.1018, 0.4791], ["Ga", 0.8906, 0.3666, 0.7384], ["O", 0.9609, 0.6313, 0.8856], ["Sc", 0.4271, 0.9896, 0.6311]]}, "definitions": "The barrier for holes is the channel's valence edge less the insulator's, and that for electrons is the insulator's conduction edge less the channel's. By our own rule, the glass's valence edge passes over one filled level for every 20 anions, which in oxides usually puts it 0.2 to 0.7 eV under the highest, and with nitrogen can put it further. Its conduction edge passes over up to as many empty levels that are spread over fewer than ten atoms.", "run_times": ["r²SCAN and HSE06 on the channel's crystal in our DFT code (8 atoms): 279 s on 16 vCPUs (AMD EPYC).", "melt, quench and vibrations of the glass with PET-MAD, 6 runs (110 atoms): 2,546 to 2,725 s each on 4 vCPUs (Intel Xeon).", "r²SCAN relaxation of the glass in our DFT code, 6 runs (110 atoms): 106 to 721 s each on 16 vCPUs (AMD EPYC, Intel Xeon).", "levels of the glass in our DFT code, once with HSE06 and twice with dielectric-dependent PBE0, 6 runs (110 atoms): 258 to 551 s each on 16 vCPUs (AMD EPYC, Intel Xeon).", "melt and quench of the insulator on the channel with PET-MAD, 10 runs (250 atoms): 1,109 to 1,660 s each on 16 vCPUs (AMD EPYC).", "r²SCAN relaxation of the stack in our DFT code, 10 runs (250 atoms): 222 to 806 s each on 16 vCPUs (AMD EPYC, Intel Xeon)."]}